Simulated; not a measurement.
{"step": "Mo(CO)4* → Mo(CO)3* + CO*", "face": "Mo₅Si₃(110)", "about": "Part of a network of reactions for the thermal atomic layer deposition of Mo5Si3 on itself. The slab was cut from the crystal at rev-vdW-DF2's lattice (a = 9.661, c = 4.905 Å), and is 6.8 Å thick, with its lowest 39% of atoms held and Si outermost. In rev-vdW-DF2 it had the lowest surface energy of 18 endings of 3 low-index faces that aren't polar, each in its smallest cell, at chemical potentials midway between those of the film's equilibria with its two neighbouring solids. In rev-vdW-DF2's tests of this slab with Cl, CO and an adatom, a finer k-mesh than the energies' moved an energy of adsorption by up to 0.01 eV (0.7%), a wider cell (where the site was the same) by 0.010 eV (0.5%), and more held layers by 0.11 eV (5.8%), where the percentages are of those energies' mean size.", "method": "Plane-wave PAW DFT in our DFT code. rev-vdW-DF2 made the structures and vibrations, from starts that learned potentials proposed, and r²SCAN+rVV10, optB88-vdW and RPBE are single points on those structures. optB88-vdW is close kin to rev-vdW-DF2, so their agreement shows little, and RPBE has no dispersion, so it binds large fragments too weakly. A star marks what is adsorbed. Each fragment is alone in its cell on a clean face, where a film that grows is crowded and rough. Energies are electronic, with no zero-point energy unless they say so. The slab is Mo30Si24, with its lowest 21 atoms held, in a cell of 1.01 nm² by 25 Å, with a dipole correction. Its k-mesh is 2×2 shifted for structures and 3×3 for energies, which are extrapolated from a Gaussian smearing of 0.2 eV. Each energy had a search for lower electronic states. rev-vdW-DF2's also tested for a magnet, and the other methods have spin only where it found one. Wavenumbers are with the slab held still, so by the reduced mass the stretch of a bond to one of its atoms is too low, by up to about half where that atom is much the lighter. Reactants and products are each at their lowest found, and apart, from runs that aren't among those timed here. Atoms count as bonded within 1.22 times the sum of their covalent radii plus 0.1 Å, and hollows of different stacking aren't told apart.", "search": "The learned potential PET-MAD began 18 scans and 40 guesses with the bonds half made, and refined the lowest, which it also tried at 24 other places. Another learned potential climbed from 32 copies of the lowest tops. DFT tried 3 of the lowest paths, and a lower one may exist. Moves between sites and conformers are taken to be faster than the step. One calculator jumped between all these structures, which is the likely cause of any warning on its trajectory's energy.", "known_errors": ["Against 15 barriers of small molecules on Ru, Rh, Ir and NiAl, derived from measurements (three are those of functionals that match molecular beams, one of them RPBE), the mean absolute error was 0.41 eV (46% of the mean size) in rev-vdW-DF2, 0.50 (55%) in r²SCAN+rVV10, 0.35 (39%) in optB88-vdW and 0.16 (18%) in RPBE. On average rev-vdW-DF2 put the 7 from the gas 0.56 eV (77%) too low, the 5 splittings on the surface 0.29 eV (31%) too low and the 3 recombinations 0.28 eV (22%) too high. In rev-vdW-DF2, 29 differences between them of over 0.2 eV (0.87 on average) were 58% off, and 86% had the right sign. So rev-vdW-DF2 missed our pass mark (0.2 eV and 25%, with differences under 50% off and 85% right in sign). RPBE met it. Trends between faces are barely tested. No measured case had a halogen, a precursor or a large ligand, or was on Mo or a silicide.", "In all 26 whole reactions that were checked against tabulated enthalpies (of metal halides, carbonyls and RuO₄), all four methods put the way from the gaseous precursor to the film too far uphill, by a mean 1.6 to 1.9 eV a molecule (47% to 57% of the mean size). Their spread doesn't show this error, and how it's shared among the steps is unknown.", "A random 162 steps were searched again on PET-MAD alone, about three times as hard and from another seed. In rev-vdW-DF2 its top was over 0.1 eV lower (about 14% of a typical barrier) in 24, and that much higher in 11. Only 10 of the lower ones were converged saddles that lead to the products, and those were at most 0.5 eV lower.", "As a test of the program alone, VASP made r²SCAN+rVV10 single points on the same structures for 1099 steps of smaller fragments without spin. Its barriers differed from our DFT code's by a mean 0.004 eV (0.6% of their mean size), and by at most 0.03."], "outcome": "The top is a saddle that was converged on DFT's forces, with a negative curvature along its mode. DFT relaxations from its two sides gave the structures before and after it. Those could stop at 0.05 eV/Å, so either may be a shelf and no true minimum.", "top_above_the_reactants_eV": {"rev-vdW-DF2": 0.12, "r²SCAN+rVV10": 0.09, "optB88-vdW": 0.1, "RPBE": 0.07, "range": "0.05 eV, of values near zero (0.03 eV without RPBE)"}, "reaction_energy_eV": {"rev-vdW-DF2": -0.29, "r²SCAN+rVV10": -0.31, "optB88-vdW": -0.36, "RPBE": -0.64, "range": "0.35 eV, 88% of their mean size (0.07 eV without RPBE)", "signs": "agree"}, "rates": {"about": "By transition-state theory, at kT/h over the highest in free energy of the top and the two sides, with no tunnelling, diffusion or count of equivalent paths. Where two fragments meet, a constant is per site, and is to be multiplied by both coverages. The adsorbate's atoms vibrate harmonically on a rigid slab, with imaginary modes and those under 50 cm⁻¹ raised to that, which understates the entropy of what is loosely bound.", "°C": [200, 300, 400], "forward": {"rev-vdW-DF2_zero_point_change_to_the_top_eV": 0.0, "rev-vdW-DF2_prefactor_over_the_top_at_300_°C_per_s": "4.9e+12", "log10_rate_constant_per_s": {"rev-vdW-DF2": [11.5, 11.7, 11.9], "r²SCAN+rVV10": [11.7, 11.9, 12.0], "optB88-vdW": [11.6, 11.9, 12.0], "RPBE": [11.9, 12.1, 12.2], "range": [0.4, 0.4, 0.3], "range_without_RPBE": [0.2, 0.2, 0.1]}}, "backward": {"rev-vdW-DF2_zero_point_change_to_the_top_eV": 0.01, "rev-vdW-DF2_prefactor_over_the_top_at_300_°C_per_s": "3.2e+11", "log10_rate_constant_per_s": {"rev-vdW-DF2": [7.1, 7.8, 8.4], "r²SCAN+rVV10": [7.1, 7.9, 8.4], "optB88-vdW": [6.5, 7.4, 8.0], "RPBE": [3.8, 5.1, 6.0], "range": [3.3, 2.8, 2.4], "range_without_RPBE": [0.6, 0.5, 0.4]}}}, "in_rev-vdW-DF2": {"apart": {"Mo(CO)4*": "Mo to 3 Mo and 3 Si; C to 2 Mo (×2); O to 1 Mo (×2)", "Mo(CO)3*": "Mo to 3 Mo and 3 Si; C to 2 Mo", "CO*": "C to 1 Mo"}, "along_the_path": {"before": {"eV_against_the_top_on_the_structures_mesh": -0.1, "parting_Mo1–C2_Å": 2.22, "bonded": "Mo to 3 Mo and 3 Si; C to 2 Mo (×2); O to 1 Mo (×2)"}, "top": {"eV_against_the_top_on_the_structures_mesh": 0.0, "parting_Mo1–C2_Å": 2.85, "bonded": "Mo to 3 Mo and 3 Si; C to 2 Mo (×2); O to 1 Mo (×2)"}, "after": {"eV_against_the_top_on_the_structures_mesh": -0.18, "parting_Mo1–C2_Å": 3.31, "bonded": "Mo to 3 Mo and 3 Si; C to 1 Mo; C to 2 Mo; O to 1 Mo"}}, "at_the_top": {"bonds_to_the_slab_Å": {"Mo1–Si(s)": [2.52, 2.53, 2.6], "Mo1–Mo(s)": [2.98, 3.07, 3.15], "C2–Mo(s)": [1.97, 2.33], "O3–Mo(s)": [2.39], "C4–Mo(s)": [2.13, 2.41], "O5–Mo(s)": [2.19]}, "own_bonds_Å": {"C2–O3": 1.21, "Mo1–C4": 2.13, "C4–O5": 1.25, "Mo1–C6": 2.01, "C6–O7": 1.15, "Mo1–C8": 2.02, "C8–O9": 1.16}, "bader_charge_e": -1.2, "bader_charges_e": {"Mo1": 0.89, "C2": 0.43, "O3": -1.11, "C4": 0.25, "O5": -1.11, "C6": 0.86, "O7": -1.09, "C8": 0.78, "O9": -1.1}, "work_function_eV": {"clean": 4.92, "with_it": 5.51}, "d_band_centre_of_the_bonded_atoms_when_clean_eV": -0.34, "largest_move_of_a_slab_atom_Å": 0.19, "wavenumbers_cm-1": "15i 45 56 79 93 133 149 159 174 193 300 312 356 374 389 412 422 432 441 450 493 499 514 1408 1626 1944 1991", "structure_Å": "Mo1 0.00 0.00 0.93; C2 0.95 -2.67 0.75; O3 0.45 -3.56 1.39; C4 -2.11 0.24 0.77; O5 -3.18 -0.22 1.22; C6 -0.73 -1.17 2.39; O7 -1.21 -1.79 3.23; C8 0.78 0.95 2.53; O9 1.20 1.47 3.48; Mo(s) 0.77 0.60 -1.99; Si(s) -0.92 -1.27 -1.06; Mo(s) -1.79 1.48 -0.94; Mo(s) 1.80 -1.89 -0.85; Si(s) 2.38 0.60 0.08; Si(s) 0.60 2.28 0.03; Mo(s) -0.07 -3.94 -0.91; Mo(s) -3.69 -0.50 -0.90"}}, "run_times": ["a search for a fragment's poses with the learned potential PET-MAD (63 atoms): 647 s on 16 vCPUs (AMD EPYC).", "a search for a step's saddles with the learned potential PET-MAD (63 atoms): 767 s on 16 vCPUs (AMD EPYC).", "rev-vdW-DF2 search for a saddle and its ends in our DFT code, with the learned potential PET-MAD choosing the steps, 2 runs (63 atoms): 443 to 836 s each on 16 vCPUs (AMD EPYC, Intel Xeon).", "rev-vdW-DF2 relaxation of a slab in our DFT code (54 atoms): 20 s on 16 vCPUs (AMD EPYC).", "rev-vdW-DF2 single point on a slab in our DFT code, with a search for lower electronic states, 3 runs (54 to 63 atoms): 17 to 133 s each on 16 vCPUs (AMD EPYC, Intel Xeon).", "r²SCAN+rVV10 single point on a slab in our DFT code, with a search for lower electronic states, 2 runs (54 to 63 atoms): 51 to 125 s each on 16 vCPUs (AMD EPYC).", "optB88-vdW single point on a slab in our DFT code, with a search for lower electronic states, 2 runs (54 to 63 atoms): 41 to 48 s each on 16 vCPUs (Intel Xeon).", "RPBE single point on a slab in our DFT code, with a search for lower electronic states, 2 runs (54 to 63 atoms): 32 to 41 s each on 16 vCPUs (AMD EPYC, Intel Xeon).", "searches for saddles and their ends with a learned potential, and not DFT (63 atoms): 31 s on one shared H100.", "rev-vdW-DF2 force constants of an adsorbate by finite differences in our DFT code, 2 runs (63 atoms): 318 to 333 s each on 16 vCPUs (AMD EPYC, Intel Xeon)."]}